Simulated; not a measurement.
{"formula": "Li3Rh2PuS6", "space_group": "C2/m", "property": "refractive index and optical absorption", "method": {"name": "r²SCAN by independent particles, moved to HSE06's gap, without excitons, local fields, phonons or spin–orbit coupling", "program": "dft", "known_error": "In our test on PbTe, whose gap spin–orbit coupling nearly closes, this method falsely made it a solar cell of 28% efficiency."}, "notes": ["Spin–orbit coupling, which is left out, splits a partly filled f shell, and may change the gap and this spectrum markedly.", "The onsets share the error of HSE06's gap. We have no test on such magnets, and in our tests on four magnetic dioxides of actinides HSE06 missed the measured gap by 0.3 eV on average.", "The remaining notes are on the crystal's structure and ground state.", "A partly filled 5f shell has several states in r²SCAN, and a calculation can end in one that is up to 0.1 eV per atom above the lowest, with another gap and another ranking of the magnetic orders.", "r²SCAN puts the filled 5f levels of plutonium too high and the empty ones too low, so the real gap may be much wider than r²SCAN's.", "The ground state's two gaps alone don't show whether spin–orbit coupling has inverted the bands.", "With spin–orbit coupling a gap in r²SCAN is usually too narrow, unless the bands are inverted, so it needn't be nearer the real one than the gap without.", "r²SCAN can choose the wrong magnetic order, or give one to a crystal that really has none."], "caution": "Some of these results are doubtful; see the notes after them.", "values": {"refractive_index_at_long_wavelengths": 2.99, "electronic_permittivity": 8.92, "refractive_index_at_589_nm": 3.04, "refractive_index_at_589_nm_by_polarisation": {"at 54° from c": 2.97, "at 39° from b": 3.04, "at 40° from c": 3.13}, "birefringence_at_long_wavelengths": 0.431, "birefringence_at_589_nm": 0.158, "abbe_number": null, "onset_of_direct_absorption_at_1_per_μm_eV": 1.8, "onset_above_band_gap_eV": 0.12, "onset_of_direct_absorption_at_10_per_μm_eV": 1.86, "direct_absorption_at_589_nm_per_μm": 13, "efficiency_of_an_ideal_solar_cell_0.5_μm_thick_by_direct_absorption_percent": 25.0}, "structure": {"cell": {"a": 6.184, "b": 10.701, "c": 6.534, "beta": 108.39}, "sites": [["Li", "2a", 0, 0, 0], ["Li", "4g", 0, 0.3351, 0], ["Rh", "4h", 0, 0.1668, 0.5], ["Pu", "2d", 0, 0.5, 0.5], ["S", "4i", 0.2066, 0, 0.7347], ["S", "8j", 0.237, 0.1866, 0.2688]], "relaxed_in": "r²SCAN", "starting_structure": "a calculated one from the Alexandria database"}, "ground_state": {"method": "r²SCAN", "program": "dft", "energy_above_hull_meV_per_atom": 32, "magnetic_order": "antiferromagnetic"}, "notes_on_the_results": {"notes": ["Spin–orbit coupling takes much of r²SCAN's gap, so this spectrum, which lacks it, may be far from the real one.", "Every transition is moved up by 1.44 eV, which makes the least direct gap 1.80 eV, as in HSE06. The band gap in HSE06 is 1.68 eV, and without phonons nothing is absorbed between the two.", "The transition across r²SCAN's least direct gap is weak: its Kane energy 2|p|²/m is 0.07 eV, as a mean over polarisations. The first transition at that point whose mean Kane energy is 1 eV or more lies 2.67 eV higher. But absorption is strong just above that gap, so the transition across the least direct gap doesn't describe the edge.", "The polarisations' onsets lie close together: their spread, from where one reaches 1 per μm to where all do, is 0.06 eV.", "Up to 9 eV, the mean ε₂, smoothed by 0.1 eV, has peaks of 5.5 at 2.0 eV and 12 at 5.0 eV.", "Light of 589 nm lies above the direct gap, so the index there is the real part of a complex one, which we haven't tested and which can change fast with the wavelength. The mean index doesn't rise from 656 nm to 486, where it is 3.96 and 3.02, so it has no Abbe number.", "Sunlight (AM1.5G) offers 23.0 mA/cm² above the band gap of 1.68 eV, of which a film 500 nm thick on a mirror, with no reflection at its front, absorbs 19.7 by direct transitions. With only the radiative loss of a perfect absorber with that gap, a film's efficiency would be 25.0%. That is as uncertain as the absorption near the edge.", "The shift exceeds the gap that it corrects, so the strength of the absorption near the edge is uncertain. Where that absorption is strong, the index is uncertain too, even at long wavelengths. In a magnet one shift for all transitions is crude, and those within an ion's own shell, which colour many such crystals, are missing. With Pu, spin–orbit coupling could lower the edge by anything from almost nothing to about 1.2 eV, and no value from this spectrum is corrected for that. If p, d or f levels of Pu form a band edge, spin–orbit coupling mixes them, which can brighten a weak or forbidden transition, though not one that parity forbids. r²SCAN misplaces the f levels of Pu, so the transitions from or to them are unreliable.", "The remaining notes are on the crystal's structure and ground state.", "The ground state's moments on plutonium are the spins alone, without the orbital moments that spin–orbit coupling brings. The real moments on plutonium, and their order, may be quite different, or they may vanish."]}, "run_times": {"this_property": ["HSE06 single point with band energies, 2 runs (24 atoms, 24 k-points, bands at 10 k-points, spin-polarised): 30 to 46 min each on 16 vCPUs (Intel Xeon).", "PBEsol+U single point, 2 runs (24 atoms, 8 k-points, spin-polarised): 19 to 45 s each on 4 vCPUs (Intel Xeon).", "PBEsol+U single point (24 atoms, 8 k-points, spin-polarised): 41 s on 16 vCPUs (Intel Xeon).", "PBEsol+U search for the lowest filling of the orbitals (24 atoms, 8 k-points, spin-polarised, light settings): 4.0 min on 4 vCPUs (Intel Xeon).", "r²SCAN single point with independent-particle optics, 2 runs (24 atoms, 96 k-points, spin-polarised): 1.9 min (1 k-point for the optics, 73 empty bands) and 1.7 h (127 empty bands, k·p interpolation between the k-points) on 16 vCPUs (Intel Xeon).", "Together these used 48 vCPU-hours."]}}